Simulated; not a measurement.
{"formula": "CaTiSiO5", "space_group": "C2/c", "property": "effective masses", "method": {"name": "r²SCAN without spin–orbit coupling or phonons, as the bare bands' conductivity masses, averaged over each edge's carriers at 300 K", "program": "The DFT code and BoltzTraP2 26.3.1", "known_error": "We have no test on bands as narrow as its holes', whose masses depend strongly on the functional, and whose real carriers often hop as small polarons, while in our tests the electrons' masses of 12 semiconductors were 8% off HSE06's."}, "notes": ["A carrier's mass is the harmonic mean over directions.", "The distance to the next band is the least at one k-point, among the states within 0.1 eV of the edge.", "Coordinates of k are in the reciprocal axes of the conventional cell.", "The remaining notes are on the crystal's structure and ground state.", "A measured crystal that otherwise matches it is reported with a distortion to a lower symmetry, which the calculated one lacks.", "In a wide-gap oxide of Ti, V, Nb, Ta, Mo or W, the gap in r²SCAN is typically 0 to 15% below the measured edge of absorption, by our tests."], "structure": {"cell": {"a": 6.574, "b": 8.698, "c": 7.038, "beta": 113.81}, "sites": [["Ca", "4e", 0, 0.3296, 0.25], ["Ti", "4a", 0, 0, 0], ["Si", "4e", 0, 0.681, 0.25], ["O", "4e", 0, 0.0702, 0.25], ["O", "8f", 0.1013, 0.2125, 0.6169], ["O", "8f", 0.1853, 0.4352, 0.9102]], "relaxed_in": "r²SCAN", "starting_structure": "a measured one from the Crystallography Open Database"}, "values": {"electron_mass_mₑ": 2.0, "electron_masses_by_direction_mₑ": {"at 4° from c": 0.77, "at 4° from the normal to the bc plane": 8.1, "along b": 8.5}, "electron_density_of_states_mass_mₑ": 3.1, "effective_density_of_conduction_states_at_300_K_per_cm3": 1.4e+20, "conduction_bottom_at": "Γ", "distance_to_the_next_conduction_band_eV": 0.05, "hole_mass_mₑ": 3.3, "hole_masses_by_direction_mₑ": {"at 4° from the normal to the bc plane": 1.8, "at 4° from c": 3.8, "along b": 9.2}, "hole_density_of_states_mass_mₑ": 6.5, "effective_density_of_valence_states_at_300_K_per_cm3": 4.2e+20, "valence_top_at": "near k = (0.38, 0, −0.23)", "distance_to_the_next_valence_band_eV": 0.02}, "ground_state": {"method": "r²SCAN", "program": "dft", "energy_above_hull_meV_per_atom": 0, "magnetic_order": "none"}, "notes_on_the_results": {"notes": ["The remaining notes are on the crystal's structure and ground state.", "The crystal's relaxation began in space group P2_1/c with 32 atoms in the primitive cell, and ended within 0.03 Å of the higher symmetry of space group C2/c."]}, "run_times": {"this_property": ["r²SCAN single point with band energies, 5 runs (16 atoms, 48 k-points): from 7 s (bands at 88 k-points) to 17 s (bands at 320 k-points) on 16 vCPUs (AMD EPYC), summing to 67 s.", "BoltzTraP2, band interpolation and Boltzmann transport (16 atoms, 9 bands, 605 irreducible k-points): 15 s on 4 vCPUs (AMD EPYC).", "Together these used 19 vCPU-minutes."]}}